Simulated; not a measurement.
{"formula": "CdNi2F6", "space_group": "P4_2/mnm", "property": "refractive index and optical absorption", "method": {"name": "r²SCAN+U by independent particles, moved to HSE06's gap, without excitons, local fields, phonons or spin–orbit coupling", "program": "dft", "known_error": "We have no test on magnets, and in our tests on 54 other crystals with direct gaps over 1.2 eV, it missed the refractive index measured below the gap by 3% on average."}, "notes": ["In a magnet one shift for all transitions is crude, and those within an ion's own shell, which colour many such crystals, are missing.", "The onsets share the error of HSE06's gap. In our tests on 44 magnetic insulators of 3d metals, HSE06 missed the measured gap, mostly an edge of absorption, by 0.7 eV on average, and was usually too wide.", "The remaining notes are on the crystal's structure and ground state.", "In our tests on five chlorides and bromides, the gap in r²SCAN with a U was up to 1.5 eV too narrow. We have tested no fluoride, whose gap may be several eV too narrow.", "r²SCAN+U can choose the wrong magnetic order, or give one to a crystal that really has none."], "structure": {"cell": {"a": 4.822, "c": 9.609}, "sites": [["Cd", "2a", 0, 0, 0], ["Ni", "4e", 0, 0, 0.3323], ["F", "4f", 0.3203, 0.3203, 0], ["F", "8j", 0.2947, 0.2947, 0.3195]], "relaxed_in": "r²SCAN+U (U = 2.4 eV on Ni)", "starting_structure": "a calculated one from the Alexandria database"}, "values": {"refractive_index_at_long_wavelengths": 1.55, "electronic_permittivity": 2.41, "refractive_index_at_589_nm": 1.57, "refractive_index_at_589_nm_by_polarisation": {"across c": 1.56, "along c": 1.58}, "birefringence_at_long_wavelengths": 0.027, "birefringence_at_589_nm": 0.028, "abbe_number": 62, "onset_of_direct_absorption_at_1_per_μm_eV": 6.32, "onset_above_band_gap_eV": 0.99, "onset_of_direct_absorption_at_10_per_μm_eV": 6.49, "direct_absorption_at_589_nm_per_μm": 0, "efficiency_of_an_ideal_solar_cell_0.5_μm_thick_by_direct_absorption_percent": 0.0}, "ground_state": {"method": "r²SCAN+U", "program": "dft", "energy_above_hull_meV_per_atom": 31, "magnetic_order": "antiferromagnetic"}, "notes_on_the_results": {"notes": ["Every transition is moved up by 1.07 eV, which makes the least direct gap 5.34 eV, as in HSE06. That is also its band gap.", "The transition across r²SCAN+U's least direct gap, at Γ, is weak: its Kane energy 2|p|²/m is 0.01 eV, as a mean over polarisations (0.00 across c and 0.04 along c). The first transition at that point whose mean Kane energy is 1 eV or more lies 1.76 eV higher.", "Direct absorption that is under 1 per μm, but can still matter in a thick piece, begins at the least direct gap of 5.34 eV.", "The polarisations' onsets lie close together: their spread, from where one reaches 1 per μm to where all do, is 0.04 eV.", "Up to 12 eV, the mean ε₂, smoothed by 0.1 eV, has peaks of 1.4 at 8.0 eV, 1.4 at 8.9 eV and 1.6 at 9.5 eV."]}, "run_times": {"this_property": ["HSE06 single point (18 atoms, 32 k-points, spin-polarised): 42 s on 16 vCPUs (Intel Xeon).", "r²SCAN+U single point with independent-particle optics (18 atoms, 192 k-points, 48-point k-mesh for the optics, 169 bands, k·p interpolation between the k-points, spin-polarised): 1.7 min on 16 vCPUs (Intel Xeon).", "r²SCAN+U single point with independent-particle optics (18 atoms, 192 k-points, 1 k-point for the optics, 50 empty bands, spin-polarised): 63 s on 16 vCPUs (Intel Xeon).", "Together these used 55 vCPU-minutes."]}}